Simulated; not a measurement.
{"formula": "ZrOs", "space_group": "Pm-3m", "property": "phonon spectrum", "method": {"name": "harmonic phonons by finite displacements in r²SCAN", "program": "The DFT code for the forces and phonopy 4.13 for the interpolation, with our own scripts for the force constants and sums", "known_error": "In our tests on crystals that r²SCAN makes metals without moments, the entropy at 298 K was typically 2% from the measured one and at worst 13% too low (13 crystals), the highest optical frequency at Γ, without any longitudinal shift, typically 4% and at worst 14% (14), and the zone's boundary wasn't tested."}, "notes": ["The force constants are from frozen waves at 10 distinct wavevectors, on a superlattice that is at least 13 Å across.", "The electrons are smeared by 0.15 eV, which weakens any anomaly that comes from the Fermi surface.", "The sums over the modes are given whether or not the crystal survives to each temperature, and leave out anharmonicity, thermal expansion and the electrons' part.", "The k-points can move a metal's low modes far: in our tests a denser mesh raised one by half in one metal, and made a large imaginary one real in another.", "An instability that the Fermi surface causes between the calculated wavevectors could be missed, as could a weak one to a uniform strain.", "The Debye temperature is that of a Debye spectrum with the same mean frequency, and can lie far from the usual one, which rests on the sound waves.", "The dispersion's lines are in the reciprocal axes of the conventional cell, and run from Γ up to the wave that doubles the primitive cell. A point with * is interpolated, which is least sure for the lowest branches, and can make a real mode imaginary.", "The values leave out spin–orbit coupling."], "values": {"has_imaginary_modes": false, "highest_frequency_cm-1": 300, "optical_frequencies_at_gamma_cm-1": [183, 183, 183], "frequencies_at_zone_boundary_cm-1": {"X": [132, 132, 136, 136, 153, 300], "M": [135, 138, 138, 162, 238, 238], "R": [160, 160, 160, 232, 232, 232]}, "dispersion_cm-1": {"(ζ, 0, 0)": {"ζ = 0": [0, 0, 0, 183, 183, 183], "ζ = 1/8*": [33, 33, 64, 181, 181, 201], "ζ = 1/4": [69, 69, 114, 172, 172, 244], "ζ = 3/8*": [104, 104, 143, 157, 157, 284], "ζ = 1/2": [132, 132, 136, 136, 153, 300]}, "(ζ, ζ, 0)": {"ζ = 0": [0, 0, 0, 183, 183, 183], "ζ = 1/8*": [47, 53, 86, 178, 191, 204], "ζ = 1/4": [96, 96, 140, 167, 212, 231], "ζ = 3/8*": [126, 129, 146, 159, 230, 238], "ζ = 1/2": [135, 138, 138, 162, 238, 238]}, "(ζ, ζ, ζ)": {"ζ = 0": [0, 0, 0, 183, 183, 183], "ζ = 1/8*": [63, 63, 101, 190, 190, 204], "ζ = 1/4": [116, 116, 146, 206, 206, 221], "ζ = 3/8*": [149, 150, 150, 223, 223, 229], "ζ = 1/2": [160, 160, 160, 232, 232, 232]}}, "density_of_states": {"bin_width_cm-1": 20, "percent_of_modes": [0, 0, 1, 2, 4, 7, 18, 20, 10, 8, 7, 12, 6, 2, 1]}, "mean_frequency_cm-1": 167, "mean_frequency_by_element_cm-1": {"Zr": 199, "Os": 135}, "debye_temperature_of_the_mean_frequency_K": 320, "widest_gap_cm-1": 0, "zero_point_energy_meV_per_atom": 31.0, "vibrational_free_energy_meV_per_atom": {"50 K": 31, "100 K": 28, "200 K": 10, "298 K": -19, "600 K": -149, "1000 K": -382}, "vibrational_entropy_J_per_K_mol_atoms": {"50 K": 2.3, "100 K": 9.9, "200 K": 23.3, "298 K": 32.4, "600 K": 49.3, "1000 K": 61.9}, "isochoric_heat_capacity_J_per_K_mol_atoms": {"50 K": 6.1, "100 K": 15.8, "200 K": 22.0, "298 K": 23.5, "600 K": 24.6, "1000 K": 24.8}, "isochoric_specific_heat_at_298_K_J_per_g_K": 0.167, "mean_on_site_force_constant_N_per_m": {"Zr": 225, "Os": 214}, "rms_displacement_along_one_axis_at_298_K_Å": {"Zr": 0.056, "Os": 0.053}, "rms_displacement_along_one_axis_at_0_K_Å": {"Zr": 0.032, "Os": 0.027}}, "structure": {"cell": {"a": 3.273}, "sites": [["Zr", "1a", 0, 0, 0], ["Os", "1b", 0.5, 0.5, 0.5]], "relaxed_in": "r²SCAN", "starting_structure": "a measured one from the Crystallography Open Database"}, "ground_state": {"method": "r²SCAN", "program": "dft", "energy_above_hull_meV_per_atom": 0, "magnetic_order": "none"}, "notes_on_the_results": {"notes": ["The zone's boundary is listed only where a wave doubles the cell. The softest mode there has 100% of its kinetic energy on Os, and moves the atoms mostly across the wavevector. Os moves furthest.", "The spectrum has no gap wider than 6 cm⁻¹."]}, "run_times": {"this_property": ["r²SCAN single point (2 atoms, 6,912 k-points): 9 s on 4 vCPUs (Intel Xeon).", "r²SCAN single point, 11 runs: from 22 s (2 atoms, 6,912 k-points) to 91 s (8 atoms, 1,728 k-points) on 16 vCPUs, summing to 10 min.", "phonopy, phonon spectrum and thermal properties from given force constants (2 atoms): 2 s on 4 vCPUs (AMD EPYC).", "phonopy, phonon density of states from given force constants (2 atoms): 2 s on 4 vCPUs (AMD EPYC).", "phonopy, phonon dispersion from given force constants (2 atoms): 1 s on 4 vCPUs (AMD EPYC).", "Together these used 2.7 vCPU-hours."]}}